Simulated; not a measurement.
{"formula": "Ba3CaCu", "space_group": "Pm-3m", "property": "orbital make-up of the electronic states", "method": {"name": "r²SCAN, with Löwdin's projections of the states", "program": "our DFT code", "known_error": "In our tests on 61 crystals, our DFT code and VASP agreed within 0.05 eV on a centre and 1 point on a share nine times in ten, but another choice of orbitals often changes a share by 10 to 60% of itself, and typically moves a centre by 0.1 eV, or by 0.3 for an early metal's d and 0.7 for a metal's p."}, "notes": ["Our DFT code projects the states on free atoms' orbitals, made orthogonal by Löwdin's method, and our own script averages over energy, so counts and shares are approximate.", "A shell's centre is the mean energy of the middle 80% of its filled states, over all its element's atoms, and its marks are the means around their 10% and 90% points. Its count includes its share of the bonds, so a formally empty shell has one too.", "Energies are from the Fermi level, and states are counted down to −12 eV, or −17 for Ba 5p. A shell may have gaps between its marks, so its centre is a mean and needn't be a level. Weight in a distant band can pull a mark far out, and the centre too.", "Densities of states are of both spins, and are converged to about 5%, except beside narrow peaks and in dips. Those at the Fermi level are averaged over about 0.1 eV, so beside a steep edge they take in its tail.", "The rest of the states lies in shells that aren't named, such as most elements' outer s, or in no orbital, as between the atoms. Most metals' empty p shells aren't projected on, so their neighbours' counts and shares take in part of that weight.", "The empty d shells of Ba and Ca are projected on for the shares, and not for the counts.", "The d shells of Ba and Ca are wide enough to take in part of the neighbours' states, so their weight at the Fermi level can be too high.", "These states are calculated without spin–orbit coupling, which would split Ba 5p."], "values": {"filled_shells": {"Ba 5p": {"electrons_per_atom": 6.0, "centre_eV": -14.62, "lower_mark_eV": -14.8, "upper_mark_eV": -14.5}, "Cu 3d": {"electrons_per_atom": 9.9, "centre_eV": -3.26, "lower_mark_eV": -3.3, "upper_mark_eV": -3.2}}, "states_at_the_fermi_level_per_eV_per_atom": 0.76, "mean_states_per_eV_per_atom_in_ranges_from_the_fermi_level": {"−1.5 to 0 eV": 0.67, "−0.3 to 0 eV": 0.73, "0 to 0.3 eV": 2.09, "0 to 1.5 eV": 1.77}, "shares_at_the_fermi_level_percent": {"Ba 5d": 63, "Ca 3d": 14, "Cu 3d": 1, "the rest": 22}, "states_at_the_fermi_level_per_eV_per_atom_of_its_element": {"Ba 5d": 0.8, "Ca 3d": 0.53, "Cu 3d": 0.029}}, "structure": {"cell": {"a": 6.383}, "sites": [["Ba", "3c", 0, 0.5, 0.5], ["Ca", "1a", 0, 0, 0], ["Cu", "1b", 0.5, 0.5, 0.5]], "relaxed_in": "r²SCAN", "starting_structure": "a calculated one from the Alexandria database"}, "ground_state": {"method": "r²SCAN", "program": "our DFT code", "energy_above_hull_meV_per_atom": 107, "magnetic_order": "none"}, "notes_on_the_results": {"notes": ["Within 1.5 eV of the Fermi level the density of states, per eV and atom and averaged over about 0.1 eV, is highest (3.35) at +0.30 eV. It stays above half of that from +0.12 to +0.53 eV. Unaveraged, it is under 0.002, as in a gap or a very light band, from about −1.52 to −1.22 eV."]}, "run_times": {"this_property": ["Our DFT code, r²SCAN single point with density of states, 2 runs (5 atoms, 6×6×6 k-mesh, 11×11×11 k-mesh for the density of states): 29 to 31 s each on 4 vCPUs (Intel Xeon).", "Of these, the runs added for the analysis of the shells (methods run: r²SCAN) used 2.1 vCPU-minutes.", "Of these, the runs added for the analysis of the Fermi level (methods run: r²SCAN) used 1.9 vCPU-minutes.", "A calculation may also rest on runs that weren't added for it."]}}